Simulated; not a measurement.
{"step": "cyclo[C(CHCH2)CHCHCHCHCH]* + O* → cyclo[C(CHCH)CHCHCHCHCH]* + OH*", "face": "Mo(111)", "about": "Part of a network of reactions for the thermal atomic layer deposition of Mo on itself. The slab was cut from the crystal at rev-vdW-DF2's lattice (a = 3.149 Å), and is 9.7 Å thick, with its lowest 50% of atoms held. In rev-vdW-DF2 its surface energy is 8% above that of the lowest face that was tried, (110). In rev-vdW-DF2's tests of this slab with Cl, CO and an adatom, a finer k-mesh than the energies' moved an energy of adsorption by up to 0.03 eV (1.5%), a wider cell (where the site was the same) by 0.010 eV (0.6%), and more held layers by 0.06 eV (3.7%), where the percentages are of those energies' mean size.", "method": "Plane-wave PAW DFT in our DFT code. rev-vdW-DF2 made the structures and vibrations, from starts that learned potentials proposed, and r²SCAN+rVV10, optB88-vdW and RPBE are single points on those structures. optB88-vdW is close kin to rev-vdW-DF2, so their agreement shows little, and RPBE has no dispersion, so it binds large fragments too weakly. A star marks what is adsorbed. Each fragment is alone in its cell on a clean face, where a film that grows is crowded and rough. Energies are electronic, with no zero-point energy unless they say so. The slab is Mo84, with its lowest 42 atoms held, in a cell of 1.20 nm² by 25 Å, with a dipole correction. Its k-mesh is 2×2 shifted for structures and 3×3 shifted for energies, which are extrapolated from a Gaussian smearing of 0.2 eV. Each energy had a search for lower electronic states. rev-vdW-DF2's also tested for a magnet, and the other methods have spin only where it found one. Wavenumbers are with the slab held still, so by the reduced mass the stretch of a bond to one of its atoms is too low, by up to about half where that atom is much the lighter. Reactants and products are each at their lowest found, and apart, from runs that aren't among those timed here. Atoms count as bonded within 1.22 times the sum of their covalent radii plus 0.1 Å, and hollows of different stacking aren't told apart.", "search": "The learned potential PET-MAD began 18 scans and 40 guesses with the bonds half made, and refined the lowest, which it also tried at 24 other places. Another learned potential climbed from 32 copies of the lowest tops. DFT tried 2 of the lowest paths, and a lower one may exist. Moves between sites and conformers are taken to be faster than the step. One calculator jumped between all these structures, which is the likely cause of any warning on its trajectory's energy.", "known_errors": ["Against 15 barriers of small molecules on Ru, Rh, Ir and NiAl, derived from measurements (three are those of functionals that match molecular beams, one of them RPBE), the mean absolute error was 0.41 eV (46% of the mean size) in rev-vdW-DF2, 0.50 (55%) in r²SCAN+rVV10, 0.35 (39%) in optB88-vdW and 0.16 (18%) in RPBE. On average rev-vdW-DF2 put the 7 from the gas 0.56 eV (77%) too low, the 5 splittings on the surface 0.29 eV (31%) too low and the 3 recombinations 0.28 eV (22%) too high. In rev-vdW-DF2, 29 differences between them of over 0.2 eV (0.87 on average) were 58% off, and 86% had the right sign. So rev-vdW-DF2 missed our pass mark (0.2 eV and 25%, with differences under 50% off and 85% right in sign). RPBE met it. Trends between faces are barely tested. No measured case had a halogen, a precursor or a large ligand, or was on Mo or a silicide.", "A random 162 steps were searched again on PET-MAD alone, about three times as hard and from another seed. In rev-vdW-DF2 its top was over 0.1 eV lower (about 14% of a typical barrier) in 24, and that much higher in 11. Only 10 of the lower ones were converged saddles that lead to the products, and those were at most 0.5 eV lower.", "As a test of the program alone, VASP made r²SCAN+rVV10 single points on the same structures for 1099 steps of smaller fragments without spin. Its barriers differed from our DFT code's by a mean 0.004 eV (0.6% of their mean size), and by at most 0.03."], "outcome": "The top is a saddle that was converged on DFT's forces, with a negative curvature along its mode. DFT relaxations from its two sides gave the structures before and after it. Those could stop at 0.05 eV/Å, so either may be a shelf and no true minimum.", "top_above_the_reactants_eV": {"rev-vdW-DF2": 1.04, "r²SCAN+rVV10": 1.08, "optB88-vdW": 1.1, "RPBE": 0.96, "range": "0.14 eV, 13% of their mean size (0.06 eV without RPBE)"}, "reaction_energy_eV": {"rev-vdW-DF2": 0.59, "r²SCAN+rVV10": 0.57, "optB88-vdW": 0.66, "RPBE": 0.49, "range": "0.17 eV, 29% of their mean size (0.09 eV without RPBE)", "signs": "agree"}, "rates": {"about": "By transition-state theory, at kT/h over the highest in free energy of the top and the two sides, with no tunnelling, diffusion or count of equivalent paths. Where two fragments meet, a constant is per site, and is to be multiplied by both coverages. The adsorbate's atoms vibrate harmonically on a rigid slab, with imaginary modes and those under 50 cm⁻¹ raised to that, which understates the entropy of what is loosely bound.", "°C": [200, 300, 400], "forward": {"rev-vdW-DF2_zero_point_change_to_the_top_eV": -0.17, "rev-vdW-DF2_prefactor_over_the_top_at_300_°C_per_s": "4.8e+12", "log10_rate_constant_per_s": {"rev-vdW-DF2": [3.3, 5.0, 6.2], "r²SCAN+rVV10": [2.9, 4.7, 5.9], "optB88-vdW": [2.7, 4.5, 5.8], "RPBE": [4.2, 5.7, 6.8], "range": [1.5, 1.2, 1.0], "range_without_RPBE": [0.6, 0.5, 0.4]}}, "backward": {"rev-vdW-DF2_zero_point_change_to_the_top_eV": -0.13, "rev-vdW-DF2_prefactor_over_the_top_at_300_°C_per_s": "5.4e+12", "log10_rate_constant_per_s": {"rev-vdW-DF2": [9.3, 9.9, 10.3], "r²SCAN+rVV10": [8.7, 9.4, 10.0], "optB88-vdW": [9.4, 10.0, 10.4], "RPBE": [9.0, 9.7, 10.2], "range": [0.7, 0.6, 0.4], "range_without_RPBE": [0.7, 0.6, 0.4]}}}, "in_rev-vdW-DF2": {"apart": {"cyclo[C(CHCH2)CHCHCHCHCH]*": "C to 2 Mo (×3); C to 1 Mo (×4)", "O*": "O to 4 Mo", "cyclo[C(CHCH)CHCHCHCHCH]*": "C to 2 Mo (×5); C to 1 Mo (×3); H to 1 Mo", "OH*": "O to 2 Mo"}, "along_the_path": {"before": {"eV_against_the_top_on_the_structures_mesh": -0.97, "parting_C1–H3_Å": 1.12, "forming_H3–O17_Å": 2.62, "bonded": "C to 2 Mo (×3); C to 1 Mo (×5); O to 2 Mo"}, "top": {"eV_against_the_top_on_the_structures_mesh": 0.0, "parting_C1–H3_Å": 1.53, "forming_H3–O17_Å": 1.22, "bonded": "C to 2 Mo (×2); C to 1 Mo (×6); O to 2 Mo"}, "after": {"eV_against_the_top_on_the_structures_mesh": -0.41, "parting_C1–H3_Å": 2.94, "forming_H3–O17_Å": 0.98, "bonded": "C to 2 Mo (×2); C to 1 Mo (×6); O to 2 Mo"}}, "at_the_top": {"bonds_to_the_slab_Å": {"C1–Mo(s)": [2.11, 2.48], "C4–Mo(s)": [2.3, 2.53], "C6–Mo(s)": [2.43], "C7–Mo(s)": [2.35], "C9–Mo(s)": [2.41], "C11–Mo(s)": [2.38], "C13–Mo(s)": [2.39], "C15–Mo(s)": [2.27], "O17–Mo(s)": [2.01, 2.13]}, "own_bonds_Å": {"C1–C4": 1.46, "C4–C6": 1.44, "C6–C7": 1.45, "C7–C9": 1.46, "C9–C11": 1.43, "C11–C13": 1.45, "C6–C15": 1.47, "C13–C15": 1.46, "H3–O17": 1.22}, "bader_charge_e": -2.39, "bader_charges_e": {"C1": -0.57, "C4": -0.24, "C6": -0.09, "C7": -0.2, "C9": -0.18, "C11": -0.18, "C13": -0.2, "C15": -0.23, "O17": -1.11}, "work_function_eV": {"clean": 4.27, "with_it": 3.94}, "d_band_centre_of_the_bonded_atoms_when_clean_eV": -0.12, "largest_move_of_a_slab_atom_Å": 0.18, "wavenumbers_cm-1": "1419i 117 137 190 206 231 238 286 291 320 344 418 428 477 479 520 545 571 580 608 636 663 692 711 734 775 802 895 946 956 1055 1082 1094 1125 1165 1179 1225 1262 1302 1313 1331 1363 1389 1399 2698 2800 2961 2998 3002 3022 3026", "structure_Å": "C1 0.00 0.00 1.52; H2 -0.49 0.66 2.28; H3 1.53 -0.01 1.45; C4 -0.36 -1.40 1.66; H5 0.50 -2.11 1.82; C6 -1.68 -1.93 1.85; C7 -1.89 -3.36 1.91; H8 -1.12 -3.96 2.42; C9 -3.25 -3.88 1.95; H10 -3.40 -4.86 2.42; C11 -4.37 -2.99 1.93; H12 -5.32 -3.35 2.35; C13 -4.18 -1.56 1.86; H14 -4.95 -0.96 2.36; C15 -2.83 -1.01 1.83; H16 -2.67 -0.08 2.39; O17 2.72 -0.10 1.22; Mo(s) -1.25 -0.55 -0.54; Mo(s) 0.37 1.47 0.06; Mo(s) -0.49 -3.04 0.05; Mo(s) -4.63 -4.43 0.05; Mo(s) -3.83 -0.05 0.04; Mo(s) 2.90 0.92 -0.64; Mo(s) 3.64 -1.49 0.10"}}, "run_times": ["a search for a fragment's poses with the learned potential PET-MAD (100 atoms): 574 s on 16 vCPUs (AMD EPYC).", "a search for a step's saddles with the learned potential PET-MAD (101 atoms): 1,796 s on 16 vCPUs (AMD EPYC).", "rev-vdW-DF2 search for a saddle and its ends in our DFT code, with the learned potential PET-MAD choosing the steps (101 atoms): 1,112 s on 16 vCPUs (AMD EPYC).", "rev-vdW-DF2 relaxation of a slab in our DFT code (84 atoms): 71 s on 16 vCPUs (Intel Xeon).", "rev-vdW-DF2 single point on a slab in our DFT code, with a search for lower electronic states, 3 runs (84 to 101 atoms): 55 to 929 s each on 16 vCPUs (AMD EPYC, Intel Xeon).", "r²SCAN+rVV10 single point on a slab in our DFT code, with a search for lower electronic states, 2 runs (84 to 101 atoms): 183 to 289 s each on 16 vCPUs (AMD EPYC, Intel Xeon).", "optB88-vdW single point on a slab in our DFT code, with a search for lower electronic states, 2 runs (84 to 101 atoms): 81 to 207 s each on 16 vCPUs (Intel Xeon).", "RPBE single point on a slab in our DFT code, with a search for lower electronic states, 2 runs (84 to 101 atoms): 83 to 168 s each on 16 vCPUs (AMD EPYC, Intel Xeon).", "searches for saddles and their ends with a learned potential, and not DFT (101 atoms): 21 s on one shared H100.", "rev-vdW-DF2 force constants of an adsorbate by finite differences in our DFT code, 3 runs (101 atoms): 736 to 3,146 s each on 16 vCPUs (AMD EPYC, Intel Xeon)."]}